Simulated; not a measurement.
{"formula": "Ta6Ru5Pd", "space_group": "Immm", "property": "Mössbauer parameters", "of": {"nucleus": "99Ru"}, "method": {"name": "r²SCAN", "program": "dft", "known_error": "In our tests its isomer shifts missed 11 measured ones by 0.06 mm/s on average, of a range of 1.9."}, "notes": ["The parameters are for atoms at rest. Velocities are for the γ ray of 89.4 keV. The coupling is eQVzz, for the excited level's tabulated quadrupole moment Q of +231 mb (Stone, IAEA, INDC(NDS)-0833, 2021). A site's number counts its element's sites in the structure's order.", "The isomer shift is against Ru metal, from the density at the nucleus by a straight line that is fitted to the measured shifts of 11 sites. Four of those are complex ions, which we calculated in salts of our own choice. We haven't compared this nucleus's calculated couplings with measured ones.", "Spin–orbit coupling is left out, which can move the gradients at and beside Ta. In our tests it moved some heavy elements' by next to nothing, and Bi's in Bi₂Se₃ by over half."], "values": {"sites": {"Ru1": {"isomer_shift_mm_per_s": 0.11, "quadrupole_coupling_mm_per_s": -0.27, "Vzz_1e21_V_per_m2": -3.45, "asymmetry": 0.02, "Vzz_axis": "along b"}, "Ru2": {"isomer_shift_mm_per_s": 0.03, "quadrupole_coupling_mm_per_s": 0.12, "Vzz_1e21_V_per_m2": 1.49, "asymmetry": 0.09, "Vzz_axis": "along b"}, "Ru3": {"isomer_shift_mm_per_s": 0.02, "quadrupole_coupling_mm_per_s": 0.23, "Vzz_1e21_V_per_m2": 2.94, "asymmetry": 0.36, "Vzz_axis": "along b"}}, "mean_isomer_shift_mm_per_s": 0.04}, "structure": {"cell": {"a": 4.236, "b": 7.033, "c": 12.736}, "sites": [["Ta", "4g", 0, 0.2387, 0], ["Ta", "8l", 0, 0.2554, 0.332], ["Ru", "2b", 0, 0.5, 0.5], ["Ru", "4i", 0, 0, 0.1727], ["Ru", "4j", 0.5, 0, 0.3427], ["Pd", "2c", 0.5, 0.5, 0]], "relaxed_in": "r²SCAN", "starting_structure": "a calculated one from the Alexandria database"}, "ground_state": {"method": "r²SCAN", "program": "dft", "energy_above_hull_meV_per_atom": 105, "magnetic_order": "none"}, "notes_on_the_results": {"notes": ["By Löwdin's projections, Ru1's d orbitals hold 7.31 electrons, and dxy + dx²−y² − (dxz + dyz)/2 − dz² is −0.01, with z along the axis of Vzz; Ru2's d orbitals hold 7.34 electrons, and dxy + dx²−y² − (dxz + dyz)/2 − dz² is −0.06, with z along the axis of Vzz; Ru3's d orbitals hold 7.35 electrons, and dxy + dx²−y² − (dxz + dyz)/2 − dz² is −0.04, with z along the axis of Vzz. These counts move charge from anions to cations, so they compare only between sites with like neighbours, and to about 0.03 electron. A positive imbalance makes Vzz more positive, but uneven p orbitals, which aren't counted, often outweigh it."]}, "run_times": {"this_property": ["r²SCAN single point with electric field gradients, 2 runs (12 atoms): 11 s (480 k-points) and 15 s (1,080 k-points) on 16 vCPUs.", "r²SCAN single point (12 atoms, 480 k-points): 20 s on 16 vCPUs (Intel Xeon).", "Together these used 12 vCPU-minutes."]}}